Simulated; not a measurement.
{"formula": "C10H10Br8N2Sn", "space_group": "P-1", "property": "band gap under pressure", "method": {"name": "r²SCAN+rVV10, from cells of slightly less and more volume with the shape and atoms relaxed, at 0 K", "program": "dft", "known_error": "In our tests of r²SCAN on nine mostly stiff crystals without moments, the gap's dE/d ln V was on average 1.0 eV from the measured one and its dE/dP 7 meV per GPa, though a soft crystal's error per GPa can be many times that."}, "notes": ["Its molecules, chains or layers are only weakly bound to one another, so the modulus, and any slope per GPa, is rough.", "The slopes leave out spin–orbit coupling, which can change them.", "The remaining notes are on the crystal's structure and ground state.", "In a crystal of molecules, the gap in r²SCAN+rVV10 was typically 35 to 45% narrower than by G₀W₀ in our tests."], "caution": "Some of these results are doubtful; see the notes after them.", "values": {"gap_slope_with_pressure_meV_per_GPa": 38.3, "gap_slope_with_log_volume_eV": -0.52, "least_direct_gap_slope_with_log_volume_eV": -0.7, "hydrostatic_bulk_modulus_GPa": 13.6}, "structure": {"cell": {"a": 7.287, "b": 8.195, "c": 9.372, "alpha": 72.3, "beta": 67.65, "gamma": 82.19}, "sites": [["N", "2i", 0.4519, 0.6533, 0.2762], ["H", "2i", 0.126, 0.3813, 0.5791], ["H", "2i", 0.2743, 0.2004, 0.3894], ["H", "2i", 0.3438, 0.3817, 0.9363], ["H", "2i", 0.4559, 0.682, 0.8729], ["H", "2i", 0.5044, 0.7741, 0.2479], ["Sn", "1a", 0, 0, 0], ["C", "2i", 0.2388, 0.4299, 0.4623], ["C", "2i", 0.3058, 0.5942, 0.418], ["C", "2i", 0.3235, 0.3302, 0.3561], ["C", "2i", 0.463, 0.4418, 0.8277], ["C", "2i", 0.4727, 0.3951, 0.2095], ["Br", "2i", 0.0598, 0.669, 0.0976], ["Br", "2i", 0.2051, 0.7396, 0.551], ["Br", "2i", 0.2228, 0.0559, 0.142], ["Br", "2i", 0.3121, 0.021, 0.7322]], "relaxed_in": "r²SCAN+rVV10", "starting_structure": "a measured one from the Crystallography Open Database"}, "ground_state": {"method": "r²SCAN+rVV10", "program": "dft", "energy_above_hull_meV_per_atom": 182, "band_gap_eV": 2.47, "band_gap_with_spin_orbit_eV": 2.43, "magnetic_order": "none"}, "notes_on_the_results": {"notes": ["With 2% less and more volume (steps of 0.02 in ln V), and the shape and atoms relaxed, the pressure changes by +0.29 and −0.25 GPa, which is a bulk modulus of 13.6 GPa. Each 1% of volume changes a by 0.37%, b by 0.30% and c by 0.33%, and the angles too.", "The r²SCAN+rVV10 gap changes by +11 meV when squeezed and by −10 meV when stretched, so dE/d ln V is −0.52 eV and dE/dP is 38.3 meV per GPa.", "The least direct gap changes by +14 meV when squeezed and by −14 meV when stretched, so its dE/d ln V is −0.70 eV and its dE/dP is 51.6 meV per GPa.", "A slope of under 1 eV in the volume is within the method's error, so even its sign is unsure."]}, "run_times": {"this_property": ["r²SCAN+rVV10 relaxation in a fixed cell, 9 runs (31 atoms, 80 k-points): from 24 s (1 step) to 76 s (8 steps) on 16 vCPUs, summing to 7.8 min.", "r²SCAN+rVV10 single point with band energies, 3 runs (31 atoms, bands at 80 k-points): from 20 s (18 k-points) to 27 s (24 k-points) on 16 vCPUs (Intel Xeon), summing to 69 s.", "Together these used 2.4 vCPU-hours."]}}